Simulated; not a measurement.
{"formula": "Bi2ScO6", "space_group": "P321", "property": "relaxed structure and formation energy", "method": {"name": "r²SCAN", "program": "dft", "known_error": "On oxides and halides in our tests, it missed measured formation enthalpies by 0.07 eV per atom and volumes by 1% on average. Its competing phases and elements may have used any of our builds. Put on one zero, their energies agreed within 0.13 meV per atom in nine of ten, but about one magnetic run in fifty ended in another state."}, "notes": ["A learned potential took the relaxation's first steps, and DFT finished it. No distortion of lower symmetry was looked for, except any that an order of spins or orbitals brings, so the crystal may be unstable against one.", "The values with spin–orbit coupling rest on a further run, with no atom moved. All the others leave it out. In our tests on four compounds of Pb, formation energies lay 0.12 eV per atom below measured enthalpies on average without the coupling, and 0.03 below with it.", "The hull is built from a list of measured and predicted phases of these elements, in the same method. Most of those were relaxed by a learned potential and then loosely by DFT, which in a few left the potential's cell as it was.", "In our tests the cohesive energies of 22 transition metals missed by 0.4 eV per atom on average, and a compound carries its elements' errors in proportion.", "Without spin–orbit coupling, which lowers free atoms of Tl, Pb, Bi and Po, the cohesive energy is too high.", "The states at the Fermi level are averaged over about 0.1 eV.", "A label such as Bi1 counts that element's sites, in the structure's order.", "The formation energy is relative to rhombohedral Bi, hcp Sc (ferromagnetic in r²SCAN, unlike the real metal; the moments lower that metal by about 40 meV per Sc atom) and O₂ molecules.", "Our list of phases has no other structure of this formula, so none was compared."], "caution": "Some of these results are doubtful; see the notes after them.", "values": {"formation_energy_eV_per_atom": -1.725, "energy_above_hull_meV_per_atom": 81, "cohesive_energy_eV_per_atom": 4.57, "band_gap_eV": 0.0, "states_at_fermi_level_per_eV_per_atom": 0.22, "unenhanced_sommerfeld_coefficient_mJ_per_K2_per_mol_of_atoms": 0.51, "density_g_per_cm3": 7.68, "volume_Å3_per_atom": 13.43, "magnetic_order": "none", "formation_energy_with_spin_orbit_eV_per_atom": -1.616, "band_gap_with_spin_orbit_eV": 0.0, "states_at_fermi_level_with_spin_orbit_per_eV_per_atom": 0.22, "dimensions_of_bonding": 3, "is_polar": false, "nearest_neighbours_Å": {"Bi–O": 2.09, "Sc–O": 2.09}, "neighbours": {"Bi1": "6 O (2 at 2.20, 2 at 2.24 and 2 at 2.29 Å) [BiO₆ octahedron, angles 74 to 97°]", "Bi2": "6 O (2 at 2.09, 2 at 2.12 and 2 at 2.16 Å) [BiO₆ octahedron, angles 79 to 102°]", "Sc1 and Sc2": "6 O at 2.09 to 2.11 Å [ScO₆ octahedron, angles 80 to 95°]", "O1, O2 and O3": "1 Sc at 2.09 to 2.11 Å and 2 Bi at 2.09 to 2.29 Å"}, "shortest_distances_of_other_pairs_Å": {"Bi–Sc": 3.26, "Bi–Bi": 3.94}, "lowest_mixture_of_other_formulas": [{"formula": "BiO2", "space_group": "C2/c", "share_of_atoms": 0.667, "formation_energy_eV_per_atom": -1.1, "structure_is_from": "the Materials Project"}, {"formula": "Sc2O3", "space_group": "Ia-3", "share_of_atoms": 0.278, "formation_energy_eV_per_atom": -3.857, "structure_is_from": "the Materials Project"}, {"formula": "O2", "space_group": "C2/m", "share_of_atoms": 0.056, "formation_energy_eV_per_atom": -0.028, "structure_is_from": "the Materials Project"}], "energy_above_that_mixture_meV_per_atom": 81}, "structure": {"cell": {"a": 9.268, "c": 4.873}, "sites": [["Bi", "3e", 0.3669, 0, 0], ["Bi", "3f", 0.7014, 0, 0.5], ["Sc", "1a", 0, 0, 0], ["Sc", "2d", "1/3", "2/3", 0.4978], ["O", "6g", 0.095, 0.2168, 0.2352], ["O", "6g", 0.1149, 0.5865, 0.2697], ["O", "6g", 0.2212, 0.4436, 0.7267]], "relaxed_in": "r²SCAN", "before_relaxation": {"source": "a calculated one from the Alexandria database", "space_group": "P321", "cell": {"a": 9.404, "c": 4.934}, "sites": [["Bi", "3e", 0.3659, 0, 0], ["Bi", "3f", 0.7007, 0, 0.5], ["Sc", "1a", 0, 0, 0], ["Sc", "2d", "1/3", "2/3", 0.4966], ["O", "6g", 0.0931, 0.2155, 0.2339], ["O", "6g", 0.1167, 0.587, 0.2689], ["O", "6g", 0.2224, 0.446, 0.7269]]}}, "notes_on_the_results": {"notes": ["Through its 6 O, Bi1 shares an edge with 1 Sc, and corners with 6 Bi (Bi–O–Bi 130 to 131°) and 4 Sc. Through its 6 O, Bi2 shares edges with 2 Sc, and corners with 6 Bi (Bi–O–Bi 130 to 131°) and 2 Sc. Through its 6 O, each Sc shares edges with 3 Bi, and corners with 6 Bi.", "No lower state came from starting with parallel spins.", "By the formula's charges, its Bi has a partly filled s shell, so in the real crystal those ions may split into two valences and open a gap. In our tests BaBiO₃, SrBiO₃ and BiO₂ were metals with one Bi site, but had gaps in lower forms with two."]}, "run_times": {"relaxation_and_ground_state": ["The learned potential PET-MAD, first guess at the structure, which DFT may not use (27 atoms): 12 s on 4 vCPUs (AMD EPYC).", "r²SCAN single point, 5 runs (27 atoms): from 16 s (72 k-points, light settings) to 79 s (270 k-points) on 4 vCPUs, summing to 3.1 min.", "r²SCAN relaxation (27 atoms, 128 k-points, 6 steps): 20 s on 16 vCPUs (AMD EPYC).", "r²SCAN single point with band energies (27 atoms, 180 k-points, bands at 84 k-points): 4 s on one H100 GPU.", "r²SCAN single point with density of states (27 atoms, 72 k-points, 576-point k-mesh for the density of states): 73 s on 4 vCPUs (Intel Xeon 6975P-C).", "r²SCAN+SOC single point with density of states (27 atoms, 72 k-points, 576-point k-mesh for the density of states): 5 s on one H100 GPU.", "Together these used 23 vCPU-minutes and 9 s of an H100."]}}